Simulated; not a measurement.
{"property": "core-level binding energies and their shifts (XPS)", "surface": "bare Ru(0001)", "species": "GaEt3 (triethylgallium), adsorbed whole. Its Ga is bonded to 3 Ru of the surface; 3 of its C are each bonded to 1 Ru of the surface.", "structure_from": "r²SCAN+rVV10 in our DFT code relaxed it, after a search with a learned potential. It's the lowest structure found in which the adsorbate stays whole, but the search also met a lower product of a reaction. In that functional it lies at -2.33 eV from the clean slab and the free adsorbate.", "series": ["Core levels after adsorption of compounds of Ga on bare Ru(0001), changing the ligands", "Core levels after adsorption of GaEt3 on the close-packed faces of bare metals, changing the metal", "Core levels after adsorption of GaEt3 on the metals, nitrides and oxides that meet in selective deposition, changing the surface", "Core levels after adsorption of GaEt3 on Ru(0001), changing how the surface is ended"], "slab": "The slab was cut from the bulk crystal, with 4 atomic layers. The lowest 2 are held at the bulk's places. Here its cell has 64 Ru, Ga, 6 C and 15 H in all, on 1.01 nm², which makes 0.99 of the added species per nm².", "definition": "A binding energy is the energy that takes one electron out of that atom's core shell, with the other electrons relaxed and the nuclei held, as in the main line of an X-ray photoelectron spectrum (XPS). It counts from the Fermi level. For a shift from a gas, the clean face's work function is added. A shift is this line less the other, so that a positive one is a higher binding energy. Its initial-state part is the change in the depth of the shell's Kohn–Sham level without a hole, and its final-state part is the rest, which is negative where the hole is better screened. Satellites, multiplets and vibrations are left out.", "method": "Plane-wave PAW DFT in VASP 6.6.1, in r²SCAN, RPBE and PBEsol, all on that one structure, with a cutoff of 450 eV, real-space projectors, Gaussian smearing of 0.15 eV, a shifted 3×3 mesh, and the Coulomb kernel cut off across the vacuum. The PAW files are Ru, Ga_d, C and H. Each energy is the difference of two self-consistent total energies, with and without the hole (ΔSCF). The hole is spherical and has no spin, and the rest of the core is frozen. The runs have no spin. The electron goes to the Fermi level. Our own classical correction, for a charge and its mirror image with the calculated dipole, takes out the repulsion of the hole's periodic images. Charges are Bader's, from critic2, and count the hole's own. They're only a rough guide to a shift, since a hole makes its atom's basin swell, and the border between two atoms of one element moves easily. So a species' gain of Bader electrons overstates what the hole draws from the slab, most of all where its atom is bonded to the surface. A bond here is a distance within about 0.4 Å of the sum of two covalent radii.", "scale": "The calculation gives only differences, so each functional is made to match one measured line of each element, which no shift depends on: Ga 2p3/2 at 1116.4 eV from the Fermi level in gallium (as given by the X-Ray Data Booklet); C 1s at 290.84 eV in CH4 gas (as given by Wang and Chong, 2025); Ru 3d5/2 at 280 eV from the Fermi level in ruthenium (as given by the X-Ray Data Booklet).", "known_errors": "Our lab check was on faces of metals, clean and with atoms or small molecules. r²SCAN missed 19 measured shifts of the substrate's own top atoms by 0.07 eV on average, or 20% of their mean size (RPBE by 0.06 eV and PBEsol by 0.06 eV), and by 0.1 at most, and had the right sign in 15 of the 15 of 0.2 eV or more. It missed 34 binding energies by 0.20 eV on average, or 0.05% (RPBE by 0.26 eV and PBEsol by 0.27 eV), and by 0.7 at most. In a change of those from one species or surface to another it missed by 0.29 eV, or 23% of the changes' mean size. That met our own marks. It had no case like this one, with such a species on this sort of substrate, so these values' errors may be larger. The scale of Ga is set in a metallic crystal, and carries over to other materials less well. On such scales r²SCAN's binding energies of gases were off from measurements by -0.1 to +0.1 eV for Sn, -1.2 to -0.3 eV for Ti, -1.1 to -0.3 eV for Cr, +0.3 to +0.4 eV for Fe and +0.2 to +0.9 eV for Co (at most 0.3%), and no other element was tested. A distance between such a line and another element's has that error too, and shifts between like compounds should be surer. On the molecules by which we chose the PAW files, r²SCAN's shifts differed on average from those of all-electron PySCF, whose whole core relaxes, by 0.04 eV for Ga (2%; 4 molecules; 0.29 eV in the final-state part alone), 0.05 eV for C (1%; 10 molecules; 0.03 eV in the final-state part alone) and 0.34 eV for Ru (5%; 3 molecules; 0.07 eV in the final-state part alone). In tests on Al, Cu or Ru, a line moved by 0.02 eV on average and 0.07 at most with the holes twice as far apart, at the same coverage (6 holes, in PBEsol); by 0.01 eV on average and 0.02 at most with a finer k-mesh (6 holes, in PBEsol); by 0.04 eV on average and 0.14 at most with a cutoff of 600 eV and exact projectors (6 holes, in r²SCAN). At the top of a tall species the holes' distance moved one by 0.11 eV. No thicker slab of a metal was tested. No shift of a surface species from a free molecule was checked against measurements, and such a one also has the error of the face's vacuum level. The lines are for this coverage, and include the field of the species in the other cells. In three PBEsol tests outside metals, a quarter of the coverage moved a line by 0.14 to 0.37 eV, or 14 to 27% of the species' change to the vacuum level. A line also depends on its structure: bonds 0.02 Å shorter moved one molecule's Hf 4f by 0.22 eV.", "substrate": {"about": "Its own lines are of a hole in a supercell of 96 atoms of the bulk crystal, at the slab's calculated lattice. The scales' crystals have lattices of their own, so even a pure metal's line can differ a little from the one that sets its scale.", "binding_energy_eV": {"Ru 3d5/2": {"r²SCAN": 279.99, "RPBE": 280.0, "PBEsol": 279.99}}, "clean_face's_work_function_eV": {"r²SCAN": 5.05, "RPBE": 4.87, "PBEsol": 5.17}, "work_function_with_the_species_in_r²SCAN_eV": 4.03}, "lines": [{"line": "Ga 2p3/2", "atom": "Ga1", "which_is": "Ga in GaEt3, bonded to 3 C, and to 3 Ru of the surface", "atoms_like_it_with_itself": 1, "bond_lengths_ang": {"C": [2.03, 2.03, 2.03], "surface Ru": [2.6, 2.6, 2.6]}, "height_over_the_clean_face's_outermost_heavy_atom_ang": 2.1, "binding_energy_eV": {"r²SCAN": 1115.99, "RPBE": 1115.97, "PBEsol": 1115.91}, "shifts": [{"from": "free GaEt3's Ga bonded to 3 C", "eV": {"r²SCAN": -1.72, "RPBE": -1.78, "PBEsol": -1.57}, "initial-state_part_in_r²SCAN_eV": 1.14, "final-state_part_in_r²SCAN_eV": -2.86}], "in_r²SCAN": {"bader_charge_without_and_with_the_hole_e": [1.02, 1.11], "species'_gain_of_bader_electrons_with_the_hole": 0.77, "correction_for_the_hole's_images_already_included_eV": -0.01}}, {"line": "C 1s", "atom": "C2", "which_is": "C in GaEt3, bonded to 2 H, C and Ga, and to Ru of the surface", "atoms_like_it_with_itself": 3, "bond_lengths_ang": {"H": [1.09, 1.13], "C": [1.53], "Ga": [2.03], "surface Ru": [2.56]}, "height_over_the_clean_face's_outermost_heavy_atom_ang": 2.6, "binding_energy_eV": {"r²SCAN": 283.51, "RPBE": 283.55, "PBEsol": 283.61}, "shifts": [{"from": "free GaEt3's C bonded to 2 H, C and Ga", "eV": {"r²SCAN": -0.92, "RPBE": -1.03, "PBEsol": -0.83}, "initial-state_part_in_r²SCAN_eV": 1.8, "final-state_part_in_r²SCAN_eV": -2.72}], "in_r²SCAN": {"bader_charge_without_and_with_the_hole_e": [-0.38, -1.17], "species'_gain_of_bader_electrons_with_the_hole": 0.59, "correction_for_the_hole's_images_already_included_eV": -0.02}}, {"line": "C 1s", "atom": "C3", "which_is": "C in GaEt3, bonded to 3 H and C", "atoms_like_it_with_itself": 3, "bond_lengths_ang": {"H": [1.09, 1.09, 1.1], "C": [1.53]}, "height_over_the_clean_face's_outermost_heavy_atom_ang": 3.3, "binding_energy_eV": {"r²SCAN": 284.43, "RPBE": 284.45, "PBEsol": 284.36}, "shifts": [{"from": "free GaEt3's C bonded to 3 H and C", "eV": {"r²SCAN": -0.84, "RPBE": -0.96, "PBEsol": -0.8}, "initial-state_part_in_r²SCAN_eV": 1.33, "final-state_part_in_r²SCAN_eV": -2.17}], "in_r²SCAN": {"bader_charge_without_and_with_the_hole_e": [0.0, -1.1], "species'_gain_of_bader_electrons_with_the_hole": 0.51, "correction_for_the_hole's_images_already_included_eV": -0.07}}, {"line": "Ru 3d5/2", "atom": "Ru4", "which_is": "surface Ru bonded to 9 Ru, and to C and Ga of the species", "atoms_like_it_with_itself": 3, "bond_lengths_ang": {"Ru": "2.61 to 2.81", "species C": [2.56], "species Ga": [2.6]}, "height_over_the_clean_face's_outermost_heavy_atom_ang": 0.1, "binding_energy_eV": {"r²SCAN": 279.72, "RPBE": 279.72, "PBEsol": 279.75}, "shifts": [{"from": "the substrate's own line", "eV": {"r²SCAN": -0.28, "RPBE": -0.27, "PBEsol": -0.24}, "initial-state_part_in_r²SCAN_eV": -0.23, "final-state_part_in_r²SCAN_eV": -0.05}], "in_r²SCAN": {"bader_charge_without_and_with_the_hole_e": [-0.01, -0.27], "correction_for_the_hole's_images_already_included_eV": 0.0}}], "agreement_of_the_functionals": {"shifts_whose_sign_they_agree_on": 4, "shifts_whose_sign_they_disagree_on": 0, "their_mean_span": "0.15 eV, or 16% of the shifts' mean size"}, "clean_face's_top_atoms'_binding_energies_in_r²SCAN_eV": ["Ru bonded to 9 Ru, 0.0 Å deep: 279.65", "Ru bonded to 12 Ru, 2.0 Å deep: 280.16"], "structure": {"about": "In Å, with z along the outward normal. The atoms with lines are numbered, and the rest of the species and the slab's nearest atoms follow.", "cell_ang": [[10.788, 0.0, 0.0], [-5.394, 9.343, 0.0], [0.0, 0.0, 21.0]], "atoms": ["Ga1 0.00 0.00 0.00", "C2 0.12 1.96 0.51", "C3 -2.68 0.08 1.25", "Ru4 -1.41 -0.81 -2.03", "C -1.76 -0.88 0.51", "H -3.63 -0.39 1.52", "H -2.21 0.45 2.17", "H -2.93 0.96 0.63", "H -2.38 -1.42 -0.26", "H -1.43 -1.72 1.13", "C 1.42 2.27 1.24", "H 2.30 2.04 0.63", "H 1.49 3.34 1.50", "H 1.51 1.69 2.16", "H -0.77 2.10 1.13", "H -0.03 2.77 -0.26", "C 1.27 -2.36 1.24", "C 1.64 -1.08 0.50", "H 0.73 -2.15 2.16", "H 0.63 -3.01 0.63", "H 2.16 -2.95 1.50", "H 2.42 -1.35 -0.27", "H 2.20 -0.38 1.12", "Ru 0.01 1.62 -2.03", "Ru 1.40 -0.82 -2.03", "Ru -6.72 -0.77 -2.12", "Ru -2.71 -3.14 -2.11", "Ru -1.37 3.91 -2.12", "Ru -2.68 6.20 -2.12", "Ru -4.03 -5.42 -2.12", "Ru -4.08 -0.78 -2.12", "Ru -1.34 -2.33 -4.15", "Ru -2.69 0.00 -4.16", "Ru 0.00 0.00 -4.09", "Ru -2.73 1.58 -2.11", "Ru 0.00 -3.16 -2.11", "Ru -8.06 1.58 -2.11"]}, "run_times": ["the ground state of a slab in VASP, in PBEsol and then RPBE and then r²SCAN (86 atoms): 1,525 s on 16 vCPUs (Intel Xeon).", "a core hole of a slab in VASP, in PBEsol and then RPBE and then r²SCAN, 4 runs (86 atoms): 1,043 to 1,713 s each on 16 vCPUs (AMD EPYC)."]}